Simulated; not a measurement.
{"formula": "RbEuMnO3", "space_group": "Cmcm", "property": "effective masses", "method": {"name": "r²SCAN+U without spin–orbit coupling or phonons, as the bare bands' conductivity masses, averaged over each edge's carriers at 300 K", "program": "The DFT code and BoltzTraP2 26.3.1"}, "notes": ["A carrier's mass is the harmonic mean over directions.", "The distance to the next band is the least at one k-point, among the states within 0.1 eV of the edge.", "The masses are averaged over magnetic domains.", "Spin–orbit coupling on its heavy atoms can change the masses markedly.", "The moments are held in their order, which a real crystal may have lost at 300 K. Another order, even of nearly the same energy, can halve or double a heavy mass.", "Values are capped at 50 mₑ. A heavier mass is only rough, and the interpolation's noise can make it far too light.", "These masses can depend strongly on the U, and with the same U two codes differed by a quarter in one of our tests. Real carriers in such a crystal may hop as small polarons, which are left out.", "The remaining notes are on the crystal's structure and ground state.", "r²SCAN puts Eu's filled 4f levels too high, which narrows the gap of a compound of divalent Eu or closes it, and its volume can be 5% too small. It also binds trivalent Eu too weakly, by about 0.6 eV for each Eu atom beyond its usual error, in our test against measurement.", "Beside the open 4f shell of trivalent Ce, Eu or Yb, the gap in r²SCAN+U usually opens at the 4f levels, and was 4 to 8 times too narrow in our tests on five oxides.", "r²SCAN+U can choose the wrong magnetic order, or give one to a crystal that really has none."], "caution": "Some of these results are doubtful; see the notes after them.", "structure": {"cell": {"a": 3.639, "b": 12.653, "c": 9.644}, "sites": [["Rb", "4c", 0, 0.2759, 0.25], ["Eu", "4a", 0, 0, 0], ["Mn", "4c", 0, 0.5488, 0.25], ["O", "4c", 0, 0.9665, 0.25], ["O", "8f", 0, 0.3931, 0.5634]], "relaxed_in": "r²SCAN+U (U = 1.7 eV on Mn)", "starting_structure": "a calculated one from the Open Quantum Materials Database"}, "values": {"electron_mass_mₑ": 13, "electron_masses_by_direction_mₑ": {"along c": 5.5, "along a": 20, "along b": "over 50"}, "electron_density_of_states_mass_mₑ": 12, "effective_density_of_conduction_states_at_300_K_per_cm3": 1e+21, "distance_to_the_next_conduction_band_of_its_spin_eV": 0.0, "hole_mass_mₑ": 7.2, "hole_masses_by_direction_mₑ": {"along c": 4.2, "along b": 8.8, "along a": 16}, "hole_density_of_states_mass_mₑ": 7.8, "effective_density_of_valence_states_at_300_K_per_cm3": 5.5e+20, "distance_to_the_next_valence_band_of_its_spin_eV": 0.0}, "ground_state": {"method": "r²SCAN+U", "program": "dft", "energy_above_hull_meV_per_atom": 95, "magnetic_order": "antiferromagnetic"}, "notes_on_the_results": {"notes": ["Electrons: 5.49 mₑ along c, 20.3 along a and 210 along b, with a harmonic mean of 12.7. Their density-of-states mass, with all bands and valleys, is 12.1 mₑ. At the edge's own wavevector, the next band of its spin lies 0.09 eV higher. Among the states within 0.1 eV of the edge, that vertical distance falls to zero.", "The gap of these bands, 0.28 eV, is well under HSE06's, 1.74, but HSE06 can overstate the gaps of such compounds, so either may be the nearer.", "The real crystal may be a metal, without these band edges.", "The magnetic cell is twice as large as the crystal's primitive cell. That folds the bands, so the next band can be the same one, brought from another wavevector.", "The remaining notes are on the crystal's structure and ground state.", "Its Eu has a moment of about 6 μB, which marks it as trivalent, or nearly so. The real trivalent ion has no moment in its ground state, since its orbital moment, which is left out here, cancels its spin. r²SCAN+U also puts its one empty majority-spin 4f level at or just above the Fermi level, which closes any real gap or makes it far too narrow.", "In its magnetic order, a distortion strains the crystal by up to 0.3% and shifts atoms by up to 0.02 Å, which is averaged out in the structure that is given."], "on_the_method": {"known_error": "We have no test on magnets or on bands as narrow as its electrons' and holes', whose masses depend strongly on the functional and the U, and whose real carriers often hop as small polarons."}}, "run_times": {"this_property": ["r²SCAN+U single point with band energies, 6 runs (24 atoms, 90 k-points, spin-polarised): from 41 s (bands at 1 k-point) to 7.6 min (bands at 320 k-points) on 16 vCPUs, summing to 17 min.", "BoltzTraP2, band interpolation and Boltzmann transport (24 atoms, 12 bands, 313 irreducible k-points): 7 s on 4 vCPUs (AMD EPYC).", "Together these used 4.5 vCPU-hours."]}}